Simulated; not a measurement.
{"formula": "Sr3Pd", "space_group": "Cmcm", "property": "plasma frequency and Fermi velocity", "method": {"name": "r²SCAN+rVV10", "program": "The DFT code and BoltzTraP2 26.3.1", "known_error": "In our tests on 28 metals, its plasma frequencies missed the measured ones by 13% in the median and were mostly too high, most of all in the magnets Fe and FeSn, at 1.7 and 2.6 times the measured."}, "notes": ["BoltzTraP2 interpolated the bands from 2208 irreducible k-points. The sums over the Fermi surface are at 300 K, without spin–orbit coupling. The plasma frequency is Drude's, unscreened. All electrons are taken to have one mean free path λ, which isn't calculated. Correlations that make electrons heavier are left out."], "structure": {"cell": {"a": 4.27, "b": 14.028, "c": 10.342}, "sites": [["Sr", "4c", 0, 0.0866, 0.25], ["Sr", "8f", 0, 0.3524, 0.071], ["Pd", "4c", 0, 0.7442, 0.25]], "relaxed_in": "r²SCAN+rVV10", "starting_structure": "a calculated one from the Open Quantum Materials Database"}, "values": {"plasma_frequency_eV": 2.0, "rms_fermi_velocity_1e5_m_per_s": 3.67, "resistivity_times_mean_free_path_1e-16_ohm_m2": 48.8, "lowest_plasma_frequency_eV": 1.53, "highest_plasma_frequency_eV": 2.24, "resistivity_times_mean_free_path_along_best_axis_1e-16_ohm_m2": 40.3, "resistivity_times_mean_free_path_along_worst_axis_1e-16_ohm_m2": 75.1}, "ground_state": {"method": "r²SCAN+rVV10", "program": "dft", "energy_above_hull_meV_per_atom": 14, "magnetic_order": "none"}, "notes_on_the_results": {"notes": ["The plasma frequency is 2.24 eV along b, 2.15 along a and 1.53 along c, with a root mean square of 2.00. On their own k-mesh, these sums have 0.44 states per eV and atom at the Fermi level.", "The resistivity times λ is 40.3 × 10⁻¹⁶ Ω m² along b, 42.8 along a and 75.1 along c, with a harmonic mean of 48.8."]}, "run_times": {"this_property": ["r²SCAN+rVV10 single point with band energies, 10 runs (8 atoms, 162 k-points): from 10 s (bands at 144 k-points) to 25 s (bands at 1,104 k-points) on 16 vCPUs (AMD EPYC), summing to 2.8 min.", "BoltzTraP2, band interpolation and Boltzmann transport, 5 runs (8 atoms, 6 bands): from 2 s (66 irreducible k-points) to 20 s (2,208 irreducible k-points) on 4 vCPUs (AMD EPYC), summing to 33 s.", "Together these used 47 vCPU-minutes."]}}